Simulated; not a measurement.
{"material": "amorphous W₇₂Y₁₅N₁₃", "nominal_atomic_percent": {"N": 13.0, "W": 72.0, "Y": 15.0}, "how_its_cells_were_made": "The learned potential PET-MAD-S 1.6 cooled 6 melts of about 100 atoms (starting temperature 4500 K) at 99 K/ps, with its pressure corrected to DFT's, to 45% of their starting temperature, and then to 300 K in a few ps. VASP, in r²SCAN at one k-point, without spin, then relaxed each glass's atoms and volume at 0 K. Springs keep nitrogen atoms from pairing while a cell is hot, so a real melt might lose that nitrogen as gas. So fast a quench leaves more disorder than a real glass has, and the composition may really crystallise or unmix.", "caution": "Some of these results are doubtful; see the notes after them.", "cell": "Number 6 of 6. One cell's values scatter about the glass's.", "atoms_in_the_cell": {"N": 13, "W": 72, "Y": 15}, "structure": {"method": "A learned potential's quench, relaxed in r²SCAN by VASP.", "cubic_cell_side_angstrom": 12.005, "positions_angstrom": {"N": [[9.77, 5.41, 11.07], [11.8, 2.84, 0.49], [9.79, 3.6, 5.75], [7.51, 11.84, 9.95], [5.5, 4.69, 10.03], [6.61, 2.17, 9.97], [4.25, 10.47, 10.1], [11.97, 3.75, 8.6], [1.3, 5.81, 11.29], [8.63, 8.31, 8.88], [6.39, 8.78, 7.3], [11.54, 5.6, 4.27], [0.59, 2.91, 6.12]], "W": [[10.64, 0.29, 8.16], [5.41, 5.88, 11.59], [3.1, 11.58, 11.42], [10.85, 0.96, 0.88], [2.63, 6.91, 0.54], [9.57, 11.58, 10.57], [3.08, 9.8, 6.65], [1.2, 11.19, 1.73], [3.28, 5.05, 4.42], [5.0, 2.99, 6.0], [8.72, 11.13, 1.42], [6.56, 1.01, 6.43], [8.37, 11.2, 6.61], [0.47, 11.83, 10.72], [1.49, 1.57, 0.44], [0.88, 11.08, 7.55], [10.13, 9.61, 8.06], [3.54, 10.03, 4.0], [3.88, 0.24, 1.82], [10.99, 10.15, 0.61], [1.17, 5.82, 3.01], [10.9, 9.21, 2.98], [7.1, 2.64, 4.31], [4.07, 5.07, 1.67], [5.76, 3.44, 8.48], [2.42, 2.7, 5.35], [8.12, 3.56, 6.92], [4.93, 9.46, 8.46], [3.82, 5.12, 6.97], [7.22, 6.0, 1.7], [3.12, 0.31, 6.09], [9.41, 1.38, 5.54], [4.74, 2.77, 3.12], [8.94, 1.77, 2.55], [6.05, 10.24, 2.68], [1.06, 10.3, 4.75], [1.06, 4.41, 0.71], [6.55, 7.8, 3.9], [0.39, 8.48, 7.3], [1.35, 7.31, 9.92], [5.59, 7.96, 1.2], [11.68, 9.41, 9.98], [6.94, 3.44, 1.69], [2.35, 9.91, 9.31], [8.18, 1.37, 8.58], [8.34, 6.72, 11.63], [1.38, 8.49, 2.6], [6.48, 0.88, 1.83], [3.64, 9.6, 1.35], [3.99, 8.12, 10.69], [3.0, 7.41, 7.95], [1.93, 0.73, 3.66], [5.02, 0.46, 4.3], [10.86, 2.86, 7.31], [7.58, 10.17, 8.78], [8.55, 9.5, 4.03], [2.4, 3.09, 2.43], [5.94, 10.23, 5.73], [1.48, 9.3, 11.82], [7.77, 11.92, 4.07], [4.94, 7.57, 6.03], [5.86, 5.24, 3.8], [10.64, 10.56, 5.61], [8.41, 8.47, 1.64], [2.27, 7.58, 5.23], [9.11, 9.02, 10.85], [11.69, 7.58, 4.8], [10.88, 11.93, 3.37], [0.21, 0.86, 5.8], [7.8, 1.33, 11.51], [6.45, 5.33, 6.22], [3.94, 7.39, 3.13]], "Y": [[10.26, 6.51, 9.09], [4.71, 2.54, 11.67], [8.31, 7.89, 6.51], [6.25, 10.48, 11.52], [3.11, 4.91, 9.96], [1.74, 2.08, 8.47], [9.89, 4.12, 1.02], [7.81, 4.13, 10.4], [9.13, 5.39, 4.35], [11.35, 7.04, 0.38], [10.89, 2.69, 10.33], [5.18, 0.44, 9.0], [0.75, 5.22, 6.69], [6.4, 6.85, 8.92], [11.52, 3.22, 4.0]]}}, "density": {"method": "The volume that VASP's r²SCAN gave after the learned potential's quench.", "known_error": "Against 31 measured amorphous metals it was 3% high on average, and its root-mean-square error in a change was 9%.", "g_per_cm3": 14.2}, "resistivity": {"method": "Calculated by the Kubo–Greenwood formula, in r²SCAN without spin, by our plane-wave PAW DFT code, at 500 eV on a shifted 3×3×3 mesh. The formula's delta function is broadened to a half-width of 0.1 eV at 1/e of its height. The conductivity is averaged over the axes. The structure is VASP's relaxed one, with no thermal motion, so the temperature enters only by the Fermi function. Spin–orbit coupling, localisation beyond the cell, and a real sample's impurities, voids and surfaces are left out.", "known_error": "It narrowly missed our bar on 93 measured amorphous metals with under 40% of Mn, Fe and Co. It was about 10% low on average, and the root-mean-square error of the logarithm was 26% (32% among films), against 53% for one constant. By a split made afterwards, the 71 that are based on transition metals give 21% against 28%, with 83% of clearly different pairs in the right order, where our bar is 85%. All ten that measure over 300 µΩ cm came out at 0.4 to 0.7 of that. Only one of the 93 held nitrogen, and none was a boride or phosphide of an early transition metal.", "cautions": ["Some of these results are doubtful; see the notes after them."], "at_300_k_microohm_cm": 184.0, "at_other_broadenings_microohm_cm": {"0.05 eV": 186.0, "0.2 eV": 191.0, "0.4 eV": 177.0}, "notes_on_the_results": {"cautions": ["In this cell, the program found no broadening at which the conductivity is level at 300 K.", "Among the checked alloys that were calculated at 100 to 200 µΩ cm, one constant did as well as this method (22%), so a small difference from another such alloy may not be real."]}}, "density_of_states": {"method": "Our sums over the same levels, in r²SCAN without spin, by our plane-wave PAW DFT code, each broadened by exp(−x²/s²) with s = 0.15 eV, and counting both spins.", "known_error": "It wasn't checked against measurements. A measured Sommerfeld coefficient is larger than the bare one, by the electrons' coupling to vibrations and spins.", "at_the_fermi_level_per_ev_and_atom": 0.62}, "notes_on_the_results": {"caution": ["Some or all of this alloy's cells have partly unmixed, into domains about as wide as a cell. So the values can depend on the cell's size, and needn't be a uniform glass's."]}, "run_times": ["r²SCAN ground state and Kubo–Greenwood sums in our DFT code (100 atoms): 330 s on 16 vCPUs (AMD EPYC)."]}